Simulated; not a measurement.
{"formula": "Sr3InO", "space_group": "C2/m", "property": "orbital make-up of the electronic states", "method": {"name": "r²SCAN+rVV10, with Löwdin's projections of the states", "program": "our DFT code", "known_error": "In our tests on 61 crystals, our DFT code and VASP agreed within 0.05 eV on a centre and 1 point on a share nine times in ten, but another choice of orbitals often changes a share by 10 to 60% of itself, and typically moves a centre by 0.1 eV, or by 0.3 for an early metal's d and 0.7 for a metal's p."}, "notes": ["Our DFT code projects the states on free atoms' orbitals, made orthogonal by Löwdin's method, and our own script averages over energy, so counts and shares are approximate.", "A shell's centre is the mean energy of the middle 80% of its filled states, over all its element's atoms, and its marks are the means around their 10% and 90% points. Its count includes its share of the bonds, so a formally empty shell has one too.", "What a shell has below the lowest energy that is counted, as in the 2s bands of N, O and F, is left out, so its count can be short.", "Energies are from the Fermi level, and states are counted down to −12 eV, or −17 for In 5s. A shell may have gaps between its marks, so its centre is a mean and needn't be a level. Weight in a distant band can pull a mark far out, and the centre too.", "Densities of states are of both spins, and are converged to about 5%, except beside narrow peaks and in dips. Those at the Fermi level are averaged over about 0.1 eV, so beside a steep edge they take in its tail.", "The rest of the states lies in shells that aren't named, such as most elements' outer s, or in no orbital, as between the atoms. Most metals' empty p shells aren't projected on, so their neighbours' counts and shares take in part of that weight.", "The empty d shell of Sr is projected on for the shares, and not for the counts.", "The d shell of Sr is wide enough to take in part of the neighbours' states, so its weight at the Fermi level can be too high.", "These states are calculated without spin–orbit coupling, which would split In 5p."], "caution": "The crystal's structure or ground state is in some doubt; see the notes after the results.", "structure": {"cell": {"a": 12.211, "b": 4.944, "c": 11.149, "beta": 106.55}, "sites": [["Sr", "4i", 0.0609, 0, 0.1678], ["Sr", "4i", 0.1648, 0, 0.594], ["Sr", "4i", 0.3425, 0, 0.0643], ["In", "4i", 0.475, 0, 0.6281], ["O", "4i", 0.1361, 0, 0.984]], "relaxed_in": "r²SCAN+rVV10", "starting_structure": "a calculated one from the Alexandria database"}, "values": {"filled_shells": {"In 5s": {"electrons_per_atom": 1.6, "centre_eV": -5.16, "lower_mark_eV": -6.2, "upper_mark_eV": -2.9}, "In 5p": {"electrons_per_atom": 3.2, "centre_eV": -1.07, "lower_mark_eV": -2.8, "upper_mark_eV": -0.2}, "O 2p": {"electrons_per_atom": 5.4, "centre_eV": -4.07, "lower_mark_eV": -4.5, "upper_mark_eV": -3.8}}, "states_at_the_fermi_level_per_eV_per_atom": 0.32, "mean_states_per_eV_per_atom_in_ranges_from_the_fermi_level": {"−1.5 to 0 eV": 0.49, "−0.3 to 0 eV": 0.45, "0 to 0.3 eV": 0.38, "0 to 1.5 eV": 0.63}, "shares_at_the_fermi_level_percent": {"Sr 4d": 45, "In 5p": 43, "O 2p": 1, "In 5s": 1, "the rest": 10}, "states_at_the_fermi_level_per_eV_per_atom_of_its_element": {"Sr 4d": 0.24, "In 5s": 0.019, "In 5p": 0.69, "O 2p": 0.024}}, "ground_state": {"method": "r²SCAN+rVV10", "program": "our DFT code", "energy_above_hull_meV_per_atom": 127, "magnetic_order": "ferromagnetic", "kind_of_order_is_decided_in_this_method": false}, "notes_on_the_results": {"notes": ["Within 1.5 eV of the Fermi level the density of states, per eV and atom and averaged over about 0.1 eV, is highest (0.94) at +0.95 eV. Within 1.5 eV of the Fermi level it is lowest (0.24) at the lower end of that range.", "The remaining notes are on the crystal's structure and ground state.", "The crystal lies 127 meV per atom above another structure of this formula, one from OQMD in space group Pm-3m.", "The magnetic order is undecided, since a rougher run with opposed spins, which are slight within the atomic spheres, ended near or below parallel spins and wasn't followed up. DFT often gives a metal weak moments that the real one lacks, so this one's may not be real."]}, "run_times": {"this_property": ["Our DFT code, r²SCAN+rVV10 single point with density of states, 2 runs (10 atoms, 256 k-points, 1,350-point k-mesh for the density of states, spin-polarised): 91 s to 1.9 min each on 16 vCPUs (AMD EPYC).", "Of these, the runs added for the analysis of the shells (methods run: r²SCAN+rVV10) used 31 vCPU-minutes.", "Of these, the runs added for the analysis of the Fermi level (methods run: r²SCAN+rVV10) used 24 vCPU-minutes.", "A calculation may also rest on runs that weren't added for it."]}}